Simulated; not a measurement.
{"title": "A matched pair for the selective deposition of Ga₂O₃: GaMe₃, with aniline as the inhibitor, on Mo(110) and on SiO₂", "precursor": "GaMe₃ [trimethylgallium]", "inhibitor": "aniline", "co-reactant": "H₂O [water]", "series": ["Selective deposition: each precursor, after aniline, on two surfaces. The first is bare Mo(110), and the second is amorphous SiO₂ with 4.1 OH per nm²"], "method": "Plane-wave PAW DFT, on periodic slabs. Learned potentials quenched any glass and proposed the poses and paths, and r²SCAN+rVV10 refined the lowest, so it gives the structures, bond lengths and charges. The other functionals' energies are single points on those structures, with hybrids only where the slab has a gap. A lower pose or path may exist, and only a few sorts of first reaction were searched. On a layer those were up to three sorts at what is left of the surface, and one attack on the inhibitor.", "known_errors": "Such calculations failed our test of whether they predict a measured selectivity. A kinetic rule, which we fixed beforehand, turned their energies into a call of growth on one surface, on the other, or with no selectivity. It was right for 22 of 50 published cases (44%), where always saying “no selectivity” is right for 25. Of the 25 selective cases it got 6 and had 3 backwards, and it called 9 of the other 25 selective. Where all the functionals agreed it was right for 19 of 38. On 24 further cases it got 11, as does that same guess. This tests the slabs, the energies and that rule together, and says nothing of any one energy's accuracy. The simpler comparisons of rates that are given here weren't tested themselves, and neither they nor the methods' agreement should be read as a forecast of whether or where a film grows. Each surface is one small, ideal patch, which is taken to stay as it is. A rate is that of the most reactive site that was found, however scarce, so a face with few such sites can seem as reactive as one with many. Steps, grain boundaries, dirt, later reactions, the precursor's decomposition in the gas and the growth of nuclei are left out, so a ratio of first steps' rates isn't a film's selectivity. This method's transition states missed our check against measurements: r²SCAN+rVV10 put 18 of 19, mostly of small molecules on silicon and metals, lower against the gas than experiments do, and was off by 0.38 eV on average (76% of their mean size, or 3.7 decades in a rate at 250 °C), and rev-vdW-DF2 by 0.30 eV (59%). A second check judged r²SCAN+rVV10's mean errors by pass marks that we fixed beforehand. Its measurements are mostly of small molecules, and its desorptions mostly of weakly bound ones, near 200 K. The 55 free-energy barriers to desorption from metals were 22% off, mostly too high, which passes, but is no better than guessing one value for all (rev-vdW-DF2 was 30% off, mostly too low, and misses). Without Au and Ag r²SCAN+rVV10's error is 32%, which would miss. The 31 on bare oxides and graphite were 18% off, which passes (rev-vdW-DF2 was 29% off, and misses). The 20 prefactors of desorption were 1.5 decades off, mostly too high, which only just passes, but is no better than guessing one value for all. The 16 free-energy barriers to a first reaction on metals were 26% off, mostly too low, which misses (rev-vdW-DF2 was 26% off, mostly too low, and misses). The 14 free-energy barriers to a layer's decomposition on metals were 51% off, mostly too high, which misses, and is no better than guessing one value for all (rev-vdW-DF2 was 50% off, and misses). The worst was four times too high, in a perfect layer that left its fragments no free site, and 3 more layers gave no value. The 10 chances that a precursor reacts at a collision were 4.2 decades off, too high in 8, which misses, and is no better than guessing one value for all (rev-vdW-DF2 was 4.0 decades off, too high in 8, and misses). About half of those references are our estimates from the dose that saturates a face, whereas the calculation is for its best site. The 12 chances that H₂ or CH₄ reacts at a collision with a metal were 1.6 decades off, too high in 12, which passes (rev-vdW-DF2 was 1.0 decades off, too high in 10, and passes). The 43 full layers' densities were 27% off, which misses. On metals the outcome was right for 42 of 43 molecules that react on heating, and 18 of 27 that leave whole, which misses. Another 5 of its slowest cases hadn't ended. No rate was checked for a precursor of Mo, Ru or Hf, on a native oxide, or for any precursor on a layer. The SiO₂ slab isn't in its lowest form. The values here count from the slab as it was prepared, unless they say otherwise.", "definitions": "Energies are electronic ones, in eV, with no zero-point term. A binding energy, a top and a reaction energy count from the surface and the molecule apart, and are negative where they lie lower. A reaction's top is its highest saddle, or what stands in for one, and its products may lie higher still. Its barrier is that top above the whole molecule's bound state, as it's given. No barrier was searched between that state and the gas or a path's start, so the desorption barrier is taken as the binding's size. A reaction's values are those of the site where its path was followed, and its product may lie lower at another. A table of the fastest reaction's rates takes each method's own fastest at each temperature. But on a layer each reaction's way in from the gas was followed too, and gives the top where it's the harder step. A layer's loss counts from the intact layer, with any co-reactant apart. It's that of one of the better-held molecules, so a weaker one may go sooner, and the last ones later. A method that has no value for it is given r²SCAN+rVV10's in the fates. Those and the uptakes are a freshly dosed layer's, before any co-reactant. A star marks what is bound to the surface, and ·H a molecule or ligand that has taken up a hydrogen.", "rates": {"about": "Rates are by transition-state theory, from each named method's energies on r²SCAN+rVV10's structures, with a value for each temperature. The spread is the range of the methods' logarithms. rev-vdW-DF2 and optB88-vdW are close kin, so their agreement shows little. Gases are ideal, with their translation, rigid rotation, symmetry number and spin. Calculated vibrations are r²SCAN+rVV10's harmonic ones, of the whole molecule and of the surface's light atoms that it engages. A small imaginary one counts as real, and any under 50 cm⁻¹ is raised to that. Estimated vibrations come from a rule of ours, which turns a gas's rigid motions into soft vibrations and is fitted to calculated ones, so their prefactors are only typical ones. On 919 calculated states, most of them outside that fit, it misses the free energy's thermal part by 12% on average (about 13-fold in a rate at 280 °C), and by far more with bulky ligands, so it's shifted to match a like calculated state where there is one. For a bulky precursor that is bonded or reacting on an insulator's layer, that shift instead comes from fits of ours to how tightly its structure is held, made on about 4,000 calculated states. With each face left out in turn, they miss those states' thermal part by 5% on average (about threefold in a rate at 250 °C). They're less sure in the most crowded states, and at a top that is no saddle. On a conductor's layer the same fits are used, and are less sure, since they were made on insulators. They're corrected there by half of their mean miss on the clean face, for that precursor or else for others. Every site is taken to cover 0.2 nm², to match the calculated one, to ignore its neighbours and to trap each molecule that strikes it while it's empty. Desorption follows from that by detailed balance. “At once” marks a constant over kT/h, about 10¹³ s⁻¹, where this theory fails and no spread is given. A reaction's rate is how fast an unreacted site is converted for good, if that were its only reaction. A product can fall back until its by-product leaves, or until a further step uses it up, which is assumed to take a second. Only the time that a site spends unreacted is counted, so a rate can exceed that step's. A reaction with no barrier, whose product lies below the bound molecule, is taken straight from the gas, with no wait as that molecule, so its rate is an upper limit. A layer's group that leaves as a molecule counts as lost only once it's in the gas. An H atom that splits off an arriving molecule on a metal is assumed not to return. The rate includes the wait for a molecule, so it can't exceed the collisions, and methods that all reach that limit may still differ on the barrier. Tunnelling, other conformers and a weakly bound molecule's free gliding are left out, so the spread isn't the whole error. These are single steps on an ideal face, and not rates of growth.", "celsius": [150, 250, 350], "pressures_Pa": {"precursor": 10, "inhibitor": 100, "co-reactant": 100}}, "surfaces": {"Mo(110)": {"is": "bare Mo(110)", "work_function_eV": {"r²SCAN+rVV10": 4.74}}, "SiO₂": {"is": "amorphous SiO₂ with 4.1 OH per nm²", "note": "This is one patch of 1.5 nm² of one glass, whose sites differ from each other and from other patches'. It has strained small rings, and hollows about 5 Å deep.", "slab's_band_edges_from_the_vacuum_eV": {"r²SCAN+rVV10": {"highest_filled": -8.15, "lowest_empty": -1.93}, "HSE06-D3(BJ)": {"highest_filled": -9.09, "lowest_empty": -1.75}}}}, "precursor_on_the_clean_surfaces": {"Mo(110)": {"cell": "1.12 nm², 64 atoms before the gas, 3×3 k-points and 510 eV", "doubts": ["Some of these results are doubtful; see the notes after them."], "whole_molecule": {"held_by": "3 bonds between its Ga and the face's Mo and 3 bonds between its C and the face's Mo", "shortest_distances_Å": {"its Ga to the face's Mo": 2.7, "its C to the face's Mo": 2.58}, "its_most_stretched_bond": "Ga–C, by 4%", "bader_charge_of_the_bound_molecule_e": -0.54, "binding_energy_eV": {"r²SCAN+rVV10": -1.99, "rev-vdW-DF2": -1.65, "optB88-vdW": -1.59, "spread": "0.40 eV (20%)"}, "vibrations": "calculated", "desorption": {"log10_prefactor_per_second_at_250_C": 19.2, "log10_rate_constant_per_second": {"r²SCAN+rVV10": [-4.3, 0.2, 3.2], "rev-vdW-DF2": [-0.3, 3.5, 6.0], "optB88-vdW": [0.5, 4.1, 6.5], "spread": [4.8, 3.9, 3.3]}}}, "fastest_reaction_by_r²SCAN+rVV10_at_250_C": {"equation": "GaMe₃ → GaMe₂* + Me*", "doubts": ["Some of these results are doubtful; see the notes after them."], "sort": "scission of its Ga–Me bond", "bader_charge_of_the_gas's_atoms_at_its_end_e": -0.86, "reaction_energy_eV": {"r²SCAN+rVV10": -2.89, "rev-vdW-DF2": -2.57, "optB88-vdW": -2.48, "spread": "0.41 eV (14%)"}, "vibrations": "calculated", "notes_on_the_results": {"doubts": ["No barrier was found on the path to its product, so its rate is an upper limit."]}}, "log10_rate_of_the_fastest_reaction_per_site_per_second": {"r²SCAN+rVV10": [4.4, 4.3, 4.3], "rev-vdW-DF2": [4.4, 4.3, 4.3], "optB88-vdW": [4.4, 4.3, 4.3], "spread": [0.0, 0.0, 0.0]}, "other_reactions": [{"equation": "GaMe₃ → C₃H₈Ga* + H*, by C–H scission", "r²SCAN+rVV10": {"reaction_energy_eV": -2.44}}], "notes_on_the_results": {"doubts": ["The search for poses also met a reacted state (GaMe₃ → GaCH₃* + CH₃* + CH₃*) at about -3.8 eV in r²SCAN+rVV10, below the bound molecule and every product on the surface that is given. No path to it is given, so the molecule may be held more firmly than these values and rates suggest."]}}, "SiO₂": {"cell": "1.45 nm², 101 atoms before the gas, 1×1 k-points and 540 eV", "whole_molecule": {"held_by": "1 bond between its Ga and the face's O", "shortest_distances_Å": {"its Ga to the face's O": 2.28}, "bader_charge_of_the_bound_molecule_e": 0.02, "binding_energy_eV": {"r²SCAN+rVV10": -0.8, "rev-vdW-DF2": -0.57, "optB88-vdW": -0.76, "HSE06-D3(BJ)": -0.73, "ωB97M-V": -0.8, "spread": "0.23 eV (29%)"}, "vibrations": "calculated", "desorption": {"log10_prefactor_per_second_at_250_C": 17.9, "log10_rate_constant_per_second": {"r²SCAN+rVV10": [9.7, 11.3, 12.3], "rev-vdW-DF2": [12.5, "at once", "at once"], "optB88-vdW": [10.2, 11.7, 12.7], "HSE06-D3(BJ)": [10.6, 12.0, 12.9], "ωB97M-V": [9.8, 11.4, 12.4], "spread": [2.8, null, null]}}}, "fastest_reaction_by_r²SCAN+rVV10_at_250_C": {"equation": "O–H* + GaMe₃ → O–GaMe₂* + CH₄", "sort": "exchange of its Me with the face's O–H", "lengths_at_its_top_Å": {"O–H, parting": 1.23, "Ga–C, parting": 2.15, "H–C, forming": 1.41, "Ga–O, forming": 3.04}, "barrier_eV": {"r²SCAN+rVV10": 0.38, "rev-vdW-DF2": 0.25, "optB88-vdW": 0.28, "HSE06-D3(BJ)": 0.36, "ωB97M-V": 0.58, "spread": "0.33 eV (87%)"}, "top_eV": {"r²SCAN+rVV10": -0.43, "rev-vdW-DF2": -0.33, "optB88-vdW": -0.48, "HSE06-D3(BJ)": -0.37, "ωB97M-V": -0.22, "spread": "0.26 eV (60%)"}, "reaction_energy_with_the_by_product_in_the_gas_eV": {"r²SCAN+rVV10": -1.68, "rev-vdW-DF2": -1.6, "optB88-vdW": -1.73, "HSE06-D3(BJ)": -1.64, "ωB97M-V": -1.62, "spread": "0.13 eV (8%)"}, "desorption_barrier_of_the_by_product_eV": {"r²SCAN+rVV10": 0.11, "rev-vdW-DF2": 0.07, "optB88-vdW": 0.12, "HSE06-D3(BJ)": 0.09, "ωB97M-V": 0.11, "spread": "0.05 eV (45%)"}, "vibrations": "calculated", "log10_prefactor_per_second_at_250_C": 12.7}, "log10_rate_of_the_fastest_reaction_per_site_per_second": {"r²SCAN+rVV10": [4.0, 3.2, 2.5], "rev-vdW-DF2": [3.0, 2.2, 1.7], "optB88-vdW": [4.3, 3.6, 2.9], "HSE06-D3(BJ)": [3.6, 2.7, 2.1], "ωB97M-V": [1.7, 1.2, 0.8], "spread": [2.6, 2.4, 2.1]}}}, "inhibitor_on_the_clean_surfaces": {"Mo(110)": {"cell": "1.12 nm², 64 atoms before the gas, 3×3 k-points and 510 eV", "whole_molecule": {"held_by": "10 bonds between its C and the face's Mo and 1 bond between its N and the face's Mo", "shortest_distances_Å": {"its C to the face's Mo": 2.2, "its N to the face's Mo": 2.3}, "its_most_stretched_bond": "C–C, by 5%", "bader_charge_of_the_bound_molecule_e": -0.97, "binding_energy_eV": {"r²SCAN+rVV10": -3.47, "rev-vdW-DF2": -3.16, "optB88-vdW": -2.94, "spread": "0.53 eV (15%)"}, "vibrations": "calculated", "desorption": {"log10_prefactor_per_second_at_250_C": 19.2, "log10_rate_constant_per_second": {"r²SCAN+rVV10": [-22.3, -14.3, -9.0], "rev-vdW-DF2": [-18.6, -11.3, -6.4], "optB88-vdW": [-16.0, -9.2, -4.7], "spread": [6.3, 5.1, 4.3]}}}, "fastest_reaction_by_r²SCAN+rVV10_at_250_C": {"equation": "aniline → NHPh* + H*, by N–H scission", "doubts": ["Some of these results are doubtful; see the notes after them."], "sort": "scission of its N–H bond", "lengths_at_its_top_Å": {"N–H, parting": 1.4}, "bader_charge_of_the_gas's_atoms_at_its_end_e": -1.69, "barrier_eV": {"r²SCAN+rVV10": 0.92, "rev-vdW-DF2": 0.9, "optB88-vdW": 0.92, "spread": "0.02 eV (2%)"}, "reaction_energy_eV": {"r²SCAN+rVV10": -3.72, "rev-vdW-DF2": -3.34, "optB88-vdW": -3.16, "spread": "0.56 eV (15%)"}, "vibrations": "calculated", "log10_prefactor_per_second_at_250_C": 13.4, "notes_on_the_results": {"doubts": ["By r²SCAN+rVV10 at 250 °C its H could return within a second, so its rate holds only if that H is carried off.", "Its reaction energy is that of a lower form of the product, to which no way was calculated."]}}, "log10_rate_of_the_fastest_reaction_per_site_per_second": {"r²SCAN+rVV10": [4.4, 5.3, 5.3], "rev-vdW-DF2": [4.6, 5.3, 5.3], "optB88-vdW": [4.4, 5.3, 5.3], "spread": [0.2, 0.0, 0.0]}, "other_reactions": [{"equation": "aniline → C₆H₆N* + H*, by C–H scission", "r²SCAN+rVV10": {"reaction_energy_eV": -3.48}}]}, "SiO₂": {"cell": "1.45 nm², 101 atoms before the gas, 1×1 k-points and 540 eV", "whole_molecule": {"held_by": "1 hydrogen bond between its N and the face's H", "shortest_distances_Å": {"its N to the face's H": 1.73}, "bader_charge_of_the_bound_molecule_e": 0.11, "binding_energy_eV": {"r²SCAN+rVV10": -1.13, "rev-vdW-DF2": -1.03, "optB88-vdW": -1.3, "HSE06-D3(BJ)": -1.16, "ωB97M-V": -1.17, "spread": "0.27 eV (24%)"}, "vibrations": "calculated", "desorption": {"log10_prefactor_per_second_at_250_C": 17.4, "log10_rate_constant_per_second": {"r²SCAN+rVV10": [5.1, 7.5, 9.0], "rev-vdW-DF2": [6.3, 8.5, 9.9], "optB88-vdW": [3.1, 5.8, 7.7], "HSE06-D3(BJ)": [4.7, 7.2, 8.8], "ωB97M-V": [4.7, 7.1, 8.7], "spread": [3.2, 2.7, 2.2]}}}, "fastest_reaction_by_r²SCAN+rVV10_at_250_C": {"equation": "OH* + aniline → NHPh* + H₂O", "doubts": ["Some of these results are doubtful; see the notes after them."], "sort": "condensation of its N–H with the face's O–H group", "lengths_at_its_top_Å": {"N–H, parting": 1.34, "O–H, parting": 1.34, "Si–N, forming": 1.85, "H–O, forming": 1.18}, "barrier_eV": {"r²SCAN+rVV10": 1.66, "rev-vdW-DF2": 1.54, "optB88-vdW": 1.68, "HSE06-D3(BJ)": 1.67, "ωB97M-V": 1.8, "spread": "0.26 eV (16%)"}, "desorption_barrier_of_the_by_product_eV": {"r²SCAN+rVV10": 0.5, "rev-vdW-DF2": 0.38, "optB88-vdW": 0.46, "HSE06-D3(BJ)": 0.39, "ωB97M-V": 0.47, "spread": "0.12 eV (24%)"}, "vibrations": "calculated", "log10_prefactor_per_second_at_250_C": 11.8, "notes_on_the_results": {"doubts": ["An approximate top stands in for its transition state, so its rate is rough.", "Its top is a saddle that a separate search of ours found, and wasn't converged again here."]}}, "log10_rate_of_the_fastest_reaction_per_site_per_second": {"r²SCAN+rVV10": [-6.4, -4.9, -4.1], "rev-vdW-DF2": [-5.8, -4.7, -4.0], "optB88-vdW": [-6.5, -3.6, -3.0], "HSE06-D3(BJ)": [-6.5, -4.7, -4.0], "ωB97M-V": [-8.1, -5.9, -5.0], "spread": [2.3, 2.3, 2.0]}, "other_reactions": [{"equation": "aniline → NHPh* + H*, by N–H scission, opening one of the face's Si–O bonds", "r²SCAN+rVV10": {"reaction_energy_eV": -0.46}, "notes_on_the_results": {"doubts": ["At 250 °C its product mostly falls back."]}}]}}, "inhibitor_layers": {"Mo(110)": {"form": "a layer of C₆H₆N from aniline, held by N–Mo and C–Mo bonds (aniline → C₆H₆N* + ½ H₂)", "molecules_in_the_cell": 4, "molecules_per_nm2": 2.6, "height_Å": 2.8, "bonds_to_the_face": {"N–Mo": {"for_each_molecule": 2.2, "mean_Å": 2.29}, "C–Mo": {"for_each_molecule": 9.5, "mean_Å": 2.43}}, "share_of_the_face_hidden_from_above": 0.93, "widest_opening_from_above_Å": 1.1, "widest_opening_with_one_missing_Å": 4.7, "energy_of_adding_the_first_eV": {"r²SCAN+rVV10": -3.3, "rev-vdW-DF2": -3.06, "optB88-vdW": -2.84, "spread": "0.46 eV (14%)"}, "loss_by_H₂O": {"equation": "C₆H₆N* + H₂O → aniline + OH*", "doubts": ["Some of these results are doubtful; see the notes after them."], "top_eV": {"r²SCAN+rVV10": 0.91, "rev-vdW-DF2": 1.06, "optB88-vdW": 1.07, "spread": "0.16 eV (18%)"}, "note": "In r²SCAN+rVV10 its top is crossed far faster than this, and the rate is set by the escape of what leaves.", "reaction_energy_with_the_by_product_adsorbed_eV": {"r²SCAN+rVV10": 0.42, "rev-vdW-DF2": 0.57, "optB88-vdW": 0.59, "spread": "0.17 eV (40%)"}, "reaction_energy_with_the_by_product_in_the_gas_eV": {"r²SCAN+rVV10": 2.07, "rev-vdW-DF2": 1.86, "optB88-vdW": 1.59, "spread": "0.48 eV (23%)"}, "the_same_with_the_product_settled_to_a_lower_form_which_the_rates_do_not_use_eV": {"r²SCAN+rVV10": 1.45, "rev-vdW-DF2": 1.27, "optB88-vdW": 1.01, "spread": "0.44 eV (30%)"}, "vibrations": "calculated", "notes_on_the_results": {"doubts": ["The layer is crowded, in that its weakest molecule gains 0.5 eV less than a lone one in r²SCAN+rVV10. Any one molecule's loss can relieve that, so a fast loss may only thin the layer."]}}}, "SiO₂": {"form": "a layer of C₆H₆N from aniline, held by N–Si bonds, in place of some of the face's OH (aniline + OH* → C₆H₆N* + H₂O)", "molecules_in_the_cell": 5, "molecules_per_nm2": 3.4, "height_Å": 3.9, "bonds_to_the_face": {"N–Si": {"mean_Å": 1.7}}, "hydrogen_bonds": {"the face's O–H to its N": {"for_each_molecule": 0.2, "mean_Å": 1.78}, "its N–H to the face's O": {"for_each_molecule": 0.2, "mean_Å": 2.17}}, "share_of_the_face_hidden_from_above": 0.81, "widest_opening_from_above_Å": 3.2, "widest_opening_with_one_missing_Å": 4.3, "energy_of_adding_the_first_eV": {"r²SCAN+rVV10": 0.11, "rev-vdW-DF2": 0.12, "optB88-vdW": -0.07, "HSE06-D3(BJ)": -0.05, "ωB97M-V": 0.0, "spread": "0.19 eV (173%)"}, "notes_on_the_results": {"doubts": ["By r²SCAN+rVV10 this form wouldn't be taken up in 100 s at 100 Pa and then stay for a second, between 100 and 300 °C, so the layer may not form.", "At 200 °C, with the inhibitor at 100 Pa and what it gives off at 0.1 Pa, this layer's free energy is about 0.4 eV a cell above that of a layer of 1 molecule, by r²SCAN+rVV10 and a lone molecule's thermal terms. So it would fill only with more of the inhibitor, or less of that gas."]}}}, "precursor_on_a_full_layer": {"Mo(110)": {"cell": "1.54 nm², with 140 atoms in the slab and its layer, 2×2 k-points and a cutoff of 510 eV", "whole_molecule": {"held_by": "no bond or hydrogen bond, going by distances", "shortest_distances_Å": {"its Ga to an inhibitor's C": 2.69}, "height_of_its_Ga_above_the_undisturbed_layer's_highest_heavy_atom_Å": 2.5, "bader_charge_of_the_bound_molecule_e": -0.05, "binding_energy_eV": {"r²SCAN+rVV10": -0.71, "rev-vdW-DF2": -0.6, "optB88-vdW": -0.76, "spread": "0.16 eV (23%)"}, "vibrations": "estimated", "desorption": {"log10_prefactor_per_second_at_250_C": 16.1, "log10_rate_constant_per_second": {"r²SCAN+rVV10": [9.0, 10.3, 11.2], "rev-vdW-DF2": [10.3, 11.4, 12.2], "optB88-vdW": [8.4, 9.9, 10.9], "spread": [1.9, 1.5, 1.3]}}}, "fastest_reaction_by_r²SCAN+rVV10_at_250_C": {"equation": "[C₆H₅N]H* + GaMe₃ → [C₆H₅N]GaMe₂* + CH₄, where the inhibitor's group is in square brackets", "sort": "an attack at the inhibitor's own N–H", "lengths_at_its_top_Å": {"N–H, parting": 1.36, "Ga–C, parting": 2.24, "H–C, forming": 1.45, "Ga–N, forming": 2.08}, "barrier_eV": {"r²SCAN+rVV10": 1.5, "rev-vdW-DF2": 1.54, "optB88-vdW": 1.6, "spread": "0.10 eV (7%)"}, "top_eV": {"r²SCAN+rVV10": 0.79, "rev-vdW-DF2": 0.94, "optB88-vdW": 0.84, "spread": "0.15 eV (19%)"}, "reaction_energy_with_the_by_product_in_the_gas_eV": {"r²SCAN+rVV10": -0.67, "rev-vdW-DF2": -0.56, "optB88-vdW": -0.67, "spread": "0.11 eV (16%)"}, "desorption_barrier_of_the_by_product_eV": {"r²SCAN+rVV10": 0.17, "rev-vdW-DF2": 0.15, "optB88-vdW": 0.2, "spread": "0.05 eV (29%)"}, "vibrations": "estimated", "log10_prefactor_per_second_at_250_C": 9.8}, "log10_rate_of_the_fastest_reaction_per_site_per_second": {"r²SCAN+rVV10": [-10.7, -9.1, -8.0], "rev-vdW-DF2": [-12.5, -10.6, -9.2], "optB88-vdW": [-11.3, -9.6, -8.4], "spread": [1.8, 1.5, 1.2]}, "other_reactions": [{"equation": "GaMe₃ → GaMe₂* + Me*", "doubts": ["Some of these results are doubtful; see the notes after them."], "r²SCAN+rVV10": {"reaction_energy_eV": 0.39}, "notes_on_the_results": {"doubts": ["At 250 °C its product mostly falls back.", "Its saddle wasn't followed down to the reactants and the products.", "The search moved inhibitors by up to 5.1 Å across the face, and the energies include that. No barrier to those moves was calculated, so the layer may block more than this shows."]}}, {"equation": "GaMe₃ → C₃H₈Ga* + H*, by C–H scission", "doubts": ["Some of these results are doubtful; see the notes after them."], "r²SCAN+rVV10": {"top_eV": 1.31, "reaction_energy_eV": -0.39}, "notes_on_the_results": {"doubts": ["The search moved inhibitors by up to 2.4 Å across the face, and the energies include that. No barrier to those moves was calculated, so the layer may block more than this shows."]}}]}, "SiO₂": "It wasn't calculated, since this layer isn't shown to stay at any of these temperatures, by any of the methods."}, "precursor_on_a_layer_with_one_molecule_missing": {"Mo(110)": {"cell": "1.54 nm², with 127 atoms in the slab and its layer, 2×2 k-points and a cutoff of 510 eV", "not_searched": ["No further reaction was searched, since in the learned potential the precursor reacts freely with the face itself."], "whole_molecule": {"held_by": "bonding of its Ga to the face's Mo and bonding of its C to the face's Mo", "shortest_distances_Å": {"its Ga to the face's Mo": 2.7}, "height_of_its_Ga_above_the_undisturbed_layer's_highest_heavy_atom_Å": -0.1, "bader_charge_of_the_bound_molecule_e": -0.69, "binding_energy_eV": {"r²SCAN+rVV10": -1.98, "rev-vdW-DF2": -1.65, "optB88-vdW": -1.65, "spread": "0.33 eV (17%)"}, "vibrations": "estimated", "desorption": {"log10_prefactor_per_second_at_250_C": 19.6, "log10_rate_constant_per_second": {"r²SCAN+rVV10": [-3.1, 1.3, 4.2], "rev-vdW-DF2": [0.8, 4.4, 6.8], "optB88-vdW": [0.8, 4.4, 6.8], "spread": [3.9, 3.1, 2.6]}}}, "fastest_reaction_by_r²SCAN+rVV10_at_250_C": {"equation": "GaMe₃ → its products* (Ga–C parted)", "doubts": ["Some of these results are doubtful; see the notes after them."], "sort": "the reaction of a pose as DFT relaxed it", "reaction_energy_eV": {"r²SCAN+rVV10": -2.4, "rev-vdW-DF2": -2.09, "optB88-vdW": -2.07, "spread": "0.33 eV (14%)"}, "vibrations": "estimated", "notes_on_the_results": {"doubts": ["No barrier was found on the path to its product, so its rate is an upper limit.", "That nothing hinders its way from the gas is the learned potential's finding alone."]}}, "log10_rate_of_the_fastest_reaction_per_site_per_second": {"r²SCAN+rVV10": [4.4, 4.3, 3.8], "rev-vdW-DF2": [4.4, 4.1, 1.6], "optB88-vdW": [4.4, 4.1, 1.7], "spread": [0.0, 0.2, 2.2]}}, "SiO₂": "It wasn't calculated, since this layer isn't shown to stay at any of these temperatures, by any of the methods."}, "comparison": {"about": "These are calculated steps on ideal slabs, and no forecast of whether or where a film grows, even where the methods agree. A rule that we built on such steps called 22 of 50 published cases of selective deposition rightly (44%), where always saying “no selectivity” gets 25. What follows comes from the same states as the rates above. The precursor's uptake is how often an empty site gains it for at least a second. Where the bound molecule stays that long, every collision is assumed to count, less any that a calculated saddle before that state turns back. Otherwise it's the collisions times the chance of its likeliest reaction that leaves its central atom there. It has a range where a product can fall back or carry that atom off, or where the whole molecule, if it ignored its neighbours, would fill most sites but leaves within a second, as the further step that uses that state up takes a second or no time. Where r²SCAN+rVV10 has a by-product leave within that second, its calculated exit is the further step, and gives no range. By our own criterion the inhibitor stays where a lone molecule takes the layer's form within 100 s at 100 Pa, and then can't return to the gas within a second. A form that loses an H to a metal, or an acidic one to a bare metallic nitride's N or a metal's adsorbed O (whose hop to the metal is assumed), stays instead unless it's over 0.2 eV uphill in free energy, with that H adsorbed or gone as H₂ at 0.1 Pa, and always where we lack the H's energy. The layer is then taken to be complete, unless heat removes one of its molecules, or takes one over the top of a scission on a metal (other than a β hydrogen's), within a second, which may only thin it, and the precursor then has no rate. Nor has it where a form that wouldn't last crosses such a top, or loses one of two fragments other than H, sooner than it returns to the gas. Otherwise, where no form stays the surface is taken to be clean, though a few molecules may still break there, and where only another form does, whose layer wasn't calculated, the precursor has no rate. A layer is full by our own cut-off on what a further molecule gains, and a missing molecule's site is as it was before the inhibitor came. Further bonds, cross-links and reactions of a molecule's leftover ligands are left out, and only a few sorts of loss were searched. A form that has given off a by-product is assumed not to return, though on a hydroxylated oxide it might, by taking a neighbouring OH's proton.", "the_inhibitor's_fate": {"Mo(110)": {"note": "These leave out its decomposition, which has no calculated rate.", "r²SCAN+rVV10": ["stays unless it decomposes", "stays unless it decomposes", "stays unless it decomposes"], "rev-vdW-DF2": ["stays unless it decomposes", "stays unless it decomposes", "stays unless it decomposes"], "optB88-vdW": ["stays unless it decomposes", "stays unless it decomposes", "stays unless it decomposes"]}, "SiO₂": {"r²SCAN+rVV10": ["reacts too slowly to stay", "reacts too slowly to stay", "reacts too slowly to stay"], "rev-vdW-DF2": ["reacts too slowly to stay", "reacts too slowly to stay", "reacts too slowly to stay"], "optB88-vdW": ["reacts too slowly to stay", "reacts too slowly to stay", "reacts too slowly to stay"], "HSE06-D3(BJ)": ["reacts too slowly to stay", "reacts too slowly to stay", "reacts too slowly to stay"], "ωB97M-V": ["reacts too slowly to stay", "reacts too slowly to stay", "reacts too slowly to stay"]}}, "log10_of_the_precursor's_uptake_on_Mo(110)_over_that_on_SiO₂": {"without the inhibitor": {"r²SCAN+rVV10": [0.4, 1.1, 1.8], "rev-vdW-DF2": [1.4, 2.1, 2.6], "optB88-vdW": [0.1, 0.7, 1.3], "spread": [1.3, 1.4, 1.3]}}, "at_250_C": {"the inhibitor": "By r²SCAN+rVV10, on Mo(110) the inhibitor stays unless it decomposes, and on SiO₂ it reacts too slowly to stay. On Mo(110) no rate is given for the layer's loss by heat. On SiO₂ the inhibitor would react in about 10^4.9 s, so a longer dose or a slightly lower barrier would leave some of it. On SiO₂ the inhibitor's own barrier is rough, as its top is no saddle.", "without the inhibitor": "By r²SCAN+rVV10, on Mo(110) the precursor is taken up by reacting (GaMe₃ → GaMe₂* + Me*), at about 10^4 s⁻¹. On Mo(110) DFT didn't search for a barrier on the way to that path's start, so the rate may be too high. On SiO₂ the precursor is taken up by reacting (O–H* + GaMe₃ → O–GaMe₂* + CH₄), at about 10^3 s⁻¹. Its calculated uptake is at least tenfold faster on Mo(110) by r²SCAN+rVV10 and rev-vdW-DF2, but within tenfold on the two by optB88-vdW. It's over 1 s⁻¹ on both by all 3 methods."}}, "run_times": {"about": "Measured hours of all the calculations that this pair draws on, most of which other records share. A card is a GPU.", "programs": ["dft", "dft", "PET-MAD-S 1.6.0", "simple-dftd3 1.7"], "r²SCAN+rVV10": {"core_hours": 1047.5}, "rev-vdW-DF2": {"core_hours": 122.44}, "optB88-vdW": {"core_hours": 137.23}, "HSE06-D3(BJ)": {"core_hours": 9.8, "card_hours": 0.09}, "ωB97M-V": {"core_hours": 51.88, "card_hours": 0.16}, "searches, and other runs": {"core_hours": 363.82, "card_hours": 0.22}}}